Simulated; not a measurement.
{"formula": "ScSiSe3", "space_group": "R-3", "property": "point defect", "of": {"defect": "Sb on Se's site"}, "method": {"name": "HSE06 supercell at one k-point, with the atoms held where r²SCAN+rVV10 left them after a search in PBEsol, and corrected for its size", "program": "VASP 6.6.1, with our DFT code for the band gap and the permittivities, and pydefect 0.10.1 for the correction", "known_error": "Only two deep acceptors' levels were checked, which were 0.06 and 0.13 eV deeper than measured."}, "notes": ["Charges from +3 to −1 were calculated, in a supercell of 50 atoms whose images lie 10.0 Å apart. There, at one mean-value k-point, away from Γ, VASP relaxed 17 defect structures with PBEsol, and then, with r²SCAN+rVV10, the best at each charge that the defect held. A relaxation stops, often at its first step in the second functional, once it is predicted to gain under 4 meV more in the first or 8 meV in the second, and that gain is counted. One that runs out of steps may have up to 50 meV left. The size correction (after Kumagai and Oba) uses a static permittivity of 5.7 to 14.7 by axis.", "VASP then ran HSE06 on six of the defect's structures and on the perfect cell, with the atoms held. Those are the states that were stable in r²SCAN or might become so, and the hybrid hasn't tested any other charge. The valence-band top is the perfect cell's highest level, moved by r²SCAN's step from its k-point to the true top, and the gap of 2.0 eV is HSE06's by our DFT code.", "Each charge's spin was chosen at a k-point that splits degenerate levels, and in PBEsol unless another came close there, so a higher one may be the true one. Only the nearest neighbours are listed, so longer bonds may be left out.", "The remaining notes are on the crystal's structure and ground state.", "The gap in r²SCAN+rVV10 is typically 20 to 30% too narrow, by our tests."], "structure": {"cell": {"a": 6.492, "c": 19.977}, "sites": [["Sc", "6c", 0, 0, 0.1664], ["Si", "6c", 0, 0, 0.4437], ["Se", "18f", -0.0004, 0.34, 0.5857]], "relaxed_in": "r²SCAN+rVV10", "starting_structure": "a guess, made by putting other elements into another crystal's structure, and relaxing or resizing it with learned potentials"}, "values": {"host_band_gap_eV": 2.03, "stable_charges": [3, 1, 0, -1], "further_charges_may_be_stable": true, "transition_levels": [{"charges": "+3/+1", "above_valence_band_eV": 0.47, "below_conduction_band_eV": 1.57}, {"charges": "+1/0", "above_valence_band_eV": 0.79, "below_conduction_band_eV": 1.25}, {"charges": "0/-1", "above_valence_band_eV": 1.33, "below_conduction_band_eV": 0.71}]}, "ground_state": {"method": "r²SCAN+rVV10", "program": "our DFT code", "energy_above_hull_meV_per_atom": 0, "magnetic_order": "none"}, "notes_on_the_results": {"notes": ["As the Fermi level rises through the gap, the defect's charge goes from +3 to +1, then 0, then −1. (+3/+1) lies 0.47 eV above the valence-band top and 1.57 eV below the conduction-band bottom. It takes more than one electron at once, but there the charge +2 lies 0.04 eV higher, so near that a negative U isn't shown. (+1/0) lies 0.79 eV above the valence-band top and 1.25 eV below the conduction-band bottom. (0/−1) lies 1.33 eV above the valence-band top and 0.71 eV below the conduction-band bottom.", "Counting from the valence-band top, the study from r²SCAN+rVV10's energies, in the same gap, has (+3/+1) at 0.34 eV; (+1/0) at 0.80 eV; (0/−1) at 1.30 eV.", "At a charge of −1, it has 1 Si at 2.48 Å and 2 Sc at 2.88 Å, where Se had 1 Si at 2.29 Å and 2 Sc at 2.74 Å, and lies 0.3 Å off the site. At a charge of 0, with one unpaired electron and 56% of the atoms' spin on one Sb, it has 1 Si at 2.54 Å and 2 Sc at 3.05 Å, where Se had 1 Si at 2.29 Å and 2 Sc at 2.74 Å, and lies 0.4 Å off the site. At a charge of +1, with two unpaired electrons and 56% of the atoms' spin on one Sb, it has 1 Si at 2.55 Å, where Se had 1 Si at 2.29 Å and 2 Sc at 2.74 Å (of which 2 Sc are now 3.18 Å away), and lies 0.4 Å off the site. At a charge of +3, it has 1 Si at 2.62 Å and 2 Se at 2.66 Å, where Se had 1 Si at 2.29 Å and 2 Sc at 2.74 Å (of which 2 Sc are now 3.98 to 4.29 Å away), and lies 1.4 Å off the site."]}, "run_times": {"this_property": ["Our DFT code, r²SCAN single point, 2 runs (10 atoms): 7 s (50 k-points) and 13 s (196 k-points) on 4 vCPUs (AMD EPYC).", "Our DFT code, r²SCAN single point with band energies, 4 runs (10 atoms): from 7 s (98 k-points, bands at 4 k-points) to 16 s (50 k-points, bands at 65 k-points) on 4 vCPUs (AMD EPYC), summing to 48 s.", "Our DFT code, HSE06 single point with band energies (10 atoms, 81 k-points, bands at 3 k-points): 13 min on 16 vCPUs (AMD EPYC).", "Our DFT code, r²SCAN DFPT Γ-point phonons, permittivity and Born charges with their ground state (10 atoms, 81 k-points, further k-points of its own for the field's response): 57 s on 16 vCPUs (AMD EPYC).", "pydefect, finite-size charge corrections, 46 runs: 2 to 4 s each on 4 vCPUs, summing to 2.2 min.", "Its runs, timed or not, include those on the perfect crystal, and the semilocal search for the defect's structures."]}}